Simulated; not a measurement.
{"formula": "Mg5Zr", "space_group": "P4/mmm", "property": "relaxed structure and formation energy", "method": {"name": "r²SCAN", "program": "dft", "known_error": "On alloys and other crystals with few anions or none in our tests, it missed measured formation enthalpies by 0.05 eV per atom and volumes by 1.5% on average. Its competing phases and elements may have used any of our builds. Put on one zero, their energies agreed within 0.13 meV per atom in nine of ten, but about one magnetic run in fifty ended in another state."}, "notes": ["The hull is built from a list of measured and predicted phases of these elements, in the same method. Most of those were relaxed by a learned potential and then loosely by DFT, which in a few left the potential's cell as it was.", "In our tests the cohesive energies of 22 transition metals missed by 0.4 eV per atom on average, and a compound carries its elements' errors in proportion.", "The states at the Fermi level are averaged over about 0.1 eV.", "A label such as Mg1 counts that element's sites, in the structure's order.", "The formation energy is relative to hcp Mg and ω-Zr (lower in r²SCAN than its usual form).", "Our list of phases has no other structure of this formula, so none was compared."], "structure": {"cell": {"a": 3.223, "c": 12.884}, "sites": [["Mg", "1a", 0, 0, 0], ["Mg", "2g", 0, 0, 0.3315], ["Mg", "2h", 0.5, 0.5, 0.165], ["Zr", "1d", 0.5, 0.5, 0.5]], "relaxed_in": "r²SCAN", "before_relaxation": {"source": "a calculated one from the Alexandria database", "space_group": "P4/mmm", "cell": {"a": 3.256, "c": 12.704}, "sites": [["Mg", "1a", 0, 0, 0], ["Mg", "2g", 0, 0, 0.3318], ["Mg", "2h", 0.5, 0.5, 0.1648], ["Zr", "1d", 0.5, 0.5, 0.5]]}}, "values": {"formation_energy_eV_per_atom": 0.01, "energy_above_hull_meV_per_atom": 18, "cohesive_energy_eV_per_atom": 2.36, "band_gap_eV": 0.0, "states_at_fermi_level_per_eV_per_atom": 0.42, "unenhanced_sommerfeld_coefficient_mJ_per_K2_per_mol_of_atoms": 0.98, "density_g_per_cm3": 2.64, "volume_Å3_per_atom": 22.3, "magnetic_order": "none", "dimensions_of_bonding": 3, "is_polar": false, "nearest_neighbours_Å": {"Mg–Mg": 3.12, "Mg–Zr": 3.15}, "neighbours": {"Mg1": "12 Mg (8 at 3.12 and 4 at 3.22 Å) [cuboctahedron]", "Mg2": "8 Mg (4 at 3.13 and 4 at 3.22 Å) and 4 Zr at 3.15 Å [cuboctahedron]", "Mg3": "12 Mg (4 at 3.12, 4 at 3.13 and 4 at 3.22 Å) [cuboctahedron]", "Zr": "8 Mg at 3.15 Å and 4 Zr at 3.22 Å [cuboctahedron]"}, "lowest_mixture_of_other_formulas": [{"formula": "Mg", "share_of_atoms": 0.667}, {"formula": "MgZr", "space_group": "P4/nmm", "share_of_atoms": 0.333, "formation_energy_eV_per_atom": -0.023, "structure_is_from": "OQMD"}], "energy_above_that_mixture_meV_per_atom": 18}, "notes_on_the_results": {"notes": ["DFT reaches this structure both by itself and after a learned potential has taken the relaxation's first steps. No distortion of lower symmetry was looked for, except any that an order of spins or orbitals brings, so the crystal may be unstable against one.", "Weak moments appear on a coarse mesh of k-points, but not on the finest."]}, "run_times": {"relaxation_and_ground_state": ["The learned potential PET-MAD, first guess at the structure, which DFT may not use (6 atoms): 13 s on 4 vCPUs (Intel Xeon).", "r²SCAN single point, 12 runs: from 6 s (6 atoms, 64 k-points, spin-polarised) to 26 s (6 atoms, 676 k-points, spin-polarised) on 4 vCPUs (AMD EPYC), summing to 2.5 min.", "r²SCAN relaxation, 2 runs (6 atoms, spin-polarised): 9 s (256 k-points, 4 steps) and 12 s (288 k-points, 5 steps) on 16 vCPUs (AMD EPYC).", "r²SCAN relaxation (6 atoms, 128 k-points, 5 steps): 7 s on 4 vCPUs (AMD EPYC).", "r²SCAN single point with band energies (6 atoms, 324 k-points, bands at 175 k-points): 12 s on 4 vCPUs (AMD EPYC).", "Together these used 18 vCPU-minutes."]}}